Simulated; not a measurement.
{"formula": "C12H7ClFN3", "space_group": "P-1", "property": "refractive index and optical absorption", "method": {"name": "r²SCAN+rVV10 by independent particles, moved to HSE06's gap, without excitons, local fields, phonons or spin–orbit coupling", "program": "dft", "known_error": "In our tests on three crystals of molecules or rare-gas atoms the refractive index was 6 to 9% too high, partly because their relaxed cells are denser than the measured ones."}, "notes": ["Local fields, which are strong in a molecule or a molecular ion, would lower the index most along its bonds, and can halve the birefringence.", "The onsets rest on HSE06's gap, which is too narrow in such crystals, and leave out excitons, which lower a real edge and so take back much of that error, or reverse it. In our two tests, that gap lay 0.3 and 0.4 eV above the measured edge of absorption.", "Coordinates of k are in the reciprocal axes of the conventional cell.", "The remaining notes are on the crystal's structure and ground state.", "In a crystal of molecules, the gap in r²SCAN+rVV10 was typically 35 to 45% narrower than by G₀W₀ in our tests."], "structure": {"cell": {"a": 5.546, "b": 7.409, "c": 12.956, "alpha": 106.97, "beta": 89.47, "gamma": 101.39}, "sites": [["C", "2i", 0.0359, 0.2393, 0.114], ["C", "2i", 0.0616, 0.324, 0.7881], ["C", "2i", 0.0652, 0.836, 0.6127], ["C", "2i", 0.0791, 0.2382, 0.2244], ["C", "2i", 0.1091, 0.8383, 0.7184], ["C", "2i", 0.1194, 0.3032, 0.9648], ["C", "2i", 0.1692, 0.2429, 0.4343], ["C", "2i", 0.1839, 0.7715, 0.2099], ["C", "2i", 0.1823, 0.8306, 0.9496], ["C", "2i", 0.2158, 0.3619, 0.8772], ["C", "2i", 0.3142, 0.3155, 0.2751], ["C", "2i", 0.361, 0.3186, 0.3805], ["H", "2i", 0.1217, 0.3651, 0.7171], ["H", "2i", 0.2078, 0.8964, 0.5675], ["H", "2i", 0.2914, 0.9028, 0.7567], ["H", "2i", 0.3636, 0.9004, 0.9354], ["H", "2i", 0.4061, 0.4378, 0.8831], ["H", "2i", 0.4607, 0.3723, 0.2304], ["H", "2i", 0.5427, 0.3756, 0.4199], ["N", "2i", 0.1288, 0.7902, 0.0442], ["N", "2i", 0.2193, 0.3208, 0.0607], ["N", "2i", 0.2845, 0.8304, 0.1305], ["Cl", "2i", 0.3782, 0.8138, 0.3218], ["F", "2i", 0.2149, 0.2426, 0.5368]], "relaxed_in": "r²SCAN+rVV10", "starting_structure": "a measured one from the Crystallography Open Database"}, "values": {"refractive_index_at_long_wavelengths": 1.91, "electronic_permittivity": 3.74, "refractive_index_at_589_nm": 2.01, "refractive_index_at_589_nm_by_polarisation": {"at 28° from b": 1.53, "at 30° from a": 1.99, "at 11° from c": 2.52}, "birefringence_at_long_wavelengths": 0.779, "birefringence_at_589_nm": 0.987, "abbe_number": 9.7, "onset_of_direct_absorption_at_1_per_μm_eV": 3.35, "onset_above_band_gap_eV": 0.08, "onset_of_direct_absorption_at_10_per_μm_eV": 3.41, "direct_absorption_at_589_nm_per_μm": 0, "efficiency_of_an_ideal_solar_cell_0.5_μm_thick_by_direct_absorption_percent": 2.1}, "ground_state": {"method": "r²SCAN+rVV10", "program": "dft", "energy_above_hull_meV_per_atom": 350, "magnetic_order": "none"}, "notes_on_the_results": {"notes": ["Every transition is moved up by 0.64 eV, which makes the least direct gap 3.27 eV, as in HSE06. That is also its band gap.", "The transition across r²SCAN+rVV10's least direct gap, at a point near k = (0.5, −0.39, 0.19), is forbidden or nearly so: its Kane energy 2|p|²/m is under 0.01 eV. The first transition at that point whose mean Kane energy is 1 eV or more lies 0.12 eV higher.", "Some polarisation reaches 1 per μm at 3.34 eV, and at 4.10 eV all of them do, a spread of 0.76 eV. The first polarisation lies at 19° from c and the last at 21° from b, 65° apart.", "Up to 10 eV, the mean ε₂, smoothed by 0.1 eV, has peaks of 7.6 at 3.6 eV, 4.7 at 5.2 eV, 3.9 at 5.9 eV and 1.2 at 8.5 eV.", "The mean indices, the absorption, its onsets and the efficiency are from n and k averaged over the three principal polarisations, whose permittivities are the eigenvalues of the complex tensor. The electronic permittivity is the mean of those eigenvalues in the static limit, and so needn't be the mean index squared.", "The remaining notes are on the crystal's structure and ground state.", "Its volume ends 7% smaller than in the measured structure from which it began. The calculation leaves out thermal and zero-point expansion."]}, "run_times": {"this_property": ["HSE06 single point with band energies (48 atoms, 24 k-points, bands at 5 k-points): 42 s on 32 vCPUs (Intel Xeon).", "r²SCAN+rVV10 single point with independent-particle optics (48 atoms, 40 k-points, 20-point k-mesh for the optics, 203 bands, k·p interpolation between the k-points): 36 s on 16 vCPUs (AMD EPYC).", "r²SCAN+rVV10 single point with independent-particle optics (48 atoms, 40 k-points, 1 k-point for the optics, 68 empty bands): 27 s on 16 vCPUs (AMD EPYC).", "Together these used 39 vCPU-minutes."]}}